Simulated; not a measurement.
{"formula": "AgIO3", "space_group": "Pbca", "property": "relaxed structure and ground state", "method": {"name": "PBE+D3", "program": "dft", "in_general": "The crystal is relaxed with density functional theory in a plane-wave PAW code, using PBE+D3, with spin. That is PBE, a GGA functional, with the D3(BJ) correction for dispersion forces. DFT starts from a learned potential's guess (PET-MAD or PET-OMat) where that lies near the starting structure, and from the starting structure too where the guess goes far. A few collinear magnetic orders are tried wherever a moment survives, and the relaxation keeps the starting symmetry unless such an order lowers it. All this is at 0 K, for perfectly ordered crystals, without zero-point energy, spin–orbit coupling or a Hubbard U."}, "values": {"volume_Å3_per_atom": 15.52, "density_g_per_cm3": 6.05, "formation_energy_eV_per_atom": -0.291, "band_gap_eV": 2.24, "least_direct_gap_eV": 2.26, "magnetic_order": "none"}, "structure": {"cell": {"a": 5.518, "b": 7.428, "c": 15.142}, "sites": [["Ag", "8c", 0.2327, 0.1476, 0.2094], ["I", "8c", 0.2175, 0.6011, 0.92], ["O", "8c", 0.0155, 0.6995, 0.4168], ["O", "8c", 0.0216, 0.5738, 0.0876], ["O", "8c", 0.182, 0.1029, 0.8034]], "relaxed_in": "PBE+D3", "starting_structure": "a calculated one from the Materials Project", "before_relaxation": {"space_group": "Pca2_1", "cell": {"a": 15.531, "b": 7.364, "c": 5.798}, "sites": [["Ag", "4a", 0.2039, 0.096, 0], ["Ag", "4a", 0.2084, 0.6339, 0.0308], ["I", "4a", 0.0837, 0.8596, 0.5249], ["I", "4a", 0.0894, 0.3648, 0.4359], ["O", "4a", 0.0824, 0.1827, 0.216], ["O", "4a", 0.0825, 0.5629, 0.2411], ["O", "4a", 0.0895, 0.0592, 0.7165], ["O", "4a", 0.0985, 0.6749, 0.7354], ["O", "4a", 0.1958, 0.867, 0.4099], ["O", "4a", 0.2065, 0.3626, 0.4809]]}}, "notes_on_the_results": {"notes": ["Relaxed AgIO₃: space group Pbca, 40 atoms in the primitive cell, 15.52 Å³ per atom, 6.05 g/cm³", "The crystal began in space group Pca2_1 with 40 atoms in the primitive cell, and ended within 0.03 Å of this higher symmetry.", "Neighbours: Ag has 5 O (4 at 2.35 to 2.39 and 1 at 2.96 Å) and 2 Ag at 3.02 Å [1 more O at 3.10 Å]. I has 3 O at 1.85 Å [IO₃ trigonal pyramid]. O1 has 1 I at 1.85 Å and 1 Ag at 2.38 Å (I–O–Ag 120°). O2 has 1 I at 1.85 Å and 1 Ag at 2.35 Å (I–O–Ag 128°). O3 has 1 I at 1.85 Å and 3 Ag (1 at 2.35, 1 at 2.39 and 1 at 2.96 Å).", "The strongest bonds, judged by their lengths, form layers, and the shortest contact between those is I–O at 2.77 Å.", "DFT ends in this structure both from the starting structure and from a learned potential's guess.", "Formation energy: −0.291 eV per atom, from fcc Ag (space group Fm-3m), solid I₂ (space group Cmce) and O₂ molecules.", "Magnetism: no moments survive from a start with parallel spins.", "Band gap (PBE+D3): 2.24 eV, indirect, from a point near k = (0, 0.25, 0) to Γ. At their nearest, the two edges' k-points lie 0.21 Å⁻¹ apart. The least direct gap is 2.26 eV, at Γ. Here k is in the reciprocal axes of the conventional cell."]}, "run_times": {"this_calculation": ["The learned potential PET-MAD, first guess at the structure, which DFT may not use (40 atoms): 17 s on 4 vCPUs (AMD EPYC).", "PBE+D3 single point, 2 runs (40 atoms, 18 k-points, spin-polarised): 73 to 75 s each on 4 vCPUs (AMD EPYC).", "PBE+D3 relaxation, 5 runs (40 atoms): from 22 s (18 k-points, 2 steps) to 41 s (18 k-points, 11 steps) on 16 vCPUs, summing to 2.9 min.", "PBE+D3 single point with band energies (40 atoms, 18 k-points, bands at 36 k-points): 49 s on 16 vCPUs (Intel Xeon).", "PBE+D3 single point with band energies (40 atoms, 18 k-points, bands at 11 k-points): 47 s on 4 vCPUs (AMD EPYC).", "s-dftd3, D3 dispersion energies at several volumes (40 atoms): 1 s on 4 vCPUs (AMD EPYC).", "Together these used 73 vCPU-minutes."]}}